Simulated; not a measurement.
{"formula": "AgIn2GaSn", "space_group": "P4/nmm", "property": "optical response and colour of a metal", "method": {"name": "r²SCAN", "program": "dft", "known_error": "In our tests on 21 metals, its reflectance near 633 nm missed the measured one by 4 percentage points in the median, but by 19 to 28 in copper, TiN and AuAl₂, and in an earlier test by 38 in VN."}, "notes": ["The spectrum is that of independent particles, without local fields or spin–orbit coupling. The free electrons' damping isn't calculated, but taken as 0.1 eV. The transitions between bands are smeared by 0.1 eV, and their lifetimes, which would smooth peaks and dips, are left out.", "A reflectance is a flat surface's at normal incidence, and the colour is that of its mirror reflection in daylight. They and ε are means over polarisations. The film is free-standing and has that mean ε, and the sunlight is AM1.5G. The sphere is far smaller than the wavelength, and a value for a range is a mean over photon energy.", "r²SCAN puts the filled d bands of Ag too high, so any transitions from them begin too low, in a true metal by some tenths of an eV.", "The lowest plasmon is taken as the first energy at which ε₁ rises through zero with an ε₂ under 2, or under 5 if that zero is sharp. The strongest peak of energy loss can lie far higher. Over 8 eV ε₁ often grazes zero, so the plasmon can be many eV wide, and another zero could have counted. Its energy hasn't been tested against measurement.", "The remaining notes are on the crystal's structure and ground state.", "r²SCAN puts grey tin, the reference for Sn, about 0.1 eV per atom too far below white tin, the metal (against the real difference in Mehl et al., arXiv:2010.07168). So a metal's formation energy can be about 0.1 eV too high for each Sn atom, as our fit to measured intermetallics also finds, with a wide scatter. That changes its energy above the hull only where elemental Sn is a competing phase."], "values": {"unscreened_plasma_energy_of_free_electrons_eV": 7.21, "least_unscreened_plasma_energy_over_polarisations_eV": 5.37, "polarisation_of_plasmon_and_onset": "across c", "lowest_plasmon_eV": 11.61, "interband_onset_eV": null, "reflectance_percent": {"450 nm": 86, "550 nm": 84, "633 nm": 87, "650 nm": 87}, "permittivity_at_633_nm": {"ε1": -40, "ε2": 21}, "interband_ε2": {"0.5 eV": 179, "0.75 eV": 99, "1 eV": 63, "1.25 eV": 64, "1.5 eV": 47, "2 eV": 19, "3 eV": 6.6, "5 eV": 1.9}, "plasmonic_quality_−ε1/ε2_at_633_nm": 1.9, "colour_CIELAB": {"L*": 94, "a*": 2, "b*": 0, "C*": 2}, "sunlight_absorbed_by_an_opaque_piece_percent": 14, "daylight_through_a_10_nm_film_percent": 14, "width_of_hyperbolic_range_eV": 0.0, "absorption_of_a_small_sphere_in_water_um2_per_um3": {"400 to 700 nm": 5.2, "700 to 1350 nm": 1.3}, "mean_interband_ε2_from_800_to_2500_nm": 82}, "structure": {"origin_choice": 2, "cell": {"a": 3.934, "c": 14.995}, "sites": [["Ag", "2c", 0.25, 0.25, 0.4449], ["In", "2c", 0.25, 0.25, 0.2508], ["In", "2c", 0.25, 0.25, 0.6312], ["Ga", "2a", 0.75, 0.25, 0], ["Sn", "2c", 0.25, 0.25, 0.8459]], "relaxed_in": "r²SCAN", "starting_structure": "a calculated one from the Alexandria database"}, "ground_state": {"method": "r²SCAN", "program": "dft", "energy_above_hull_meV_per_atom": 137, "magnetic_order": "none"}, "notes_on_the_results": {"notes": ["The free electrons' plasma energy is 7.21 eV (8.0 across c and 5.4 along c). The plasmon is given for light polarised across c, where the crystal conducts best. With the transitions between bands, the lowest plasmon lies at 11.61 eV, where that polarisation's ε₁ rises through zero and ε₂, with the free electrons' part, is 0.41.", "For light polarised across c, the ε₂ of the transitions between bands is already over 1 at 0.3 eV, the lowest energy that is looked at, so no onset is given. A clear window, in which it stays under 1 just above the plasmon, is looked for only where the plasmon lies under 5 eV.", "The absorption of a small sphere of it in water has no strong, clear peak between 0.5 and 5 eV, but rises to 157 μm² per μm³ by 5 eV. The sphere's plasmon needs ε₁ near −3.5 and a small ε₂."]}, "run_times": {"this_property": ["r²SCAN single point with independent-particle optics (10 atoms, 256 k-points, 128-point k-mesh for the optics, 144 bands, k·p interpolation between the k-points): 3.4 min on 4 vCPUs (Intel Xeon)."]}}